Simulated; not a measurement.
{"formula": "MnAu6Ga", "space_group": "C2/m", "property": "plasma frequency and Fermi velocity", "method": {"name": "r²SCAN", "program": "The DFT code and BoltzTraP2 26.3.1", "known_error": "In our tests on 28 metals, its plasma frequencies missed the measured ones by 13% in the median and were mostly too high, most of all in the magnets Fe and FeSn, at 1.7 and 2.6 times the measured."}, "notes": ["BoltzTraP2 interpolated the bands from 1101 irreducible k-points. The sums over the Fermi surface are at 300 K, without spin–orbit coupling. The plasma frequency is Drude's, unscreened. All electrons are taken to have one mean free path λ, which isn't calculated. Correlations that make electrons heavier are left out.", "These are the figures of the magnetic order that is given, and can change much with that order.", "The remaining notes are on the crystal's structure and ground state.", "r²SCAN can give a metal moments that are too large, or that the real one lacks, and can choose the wrong order."], "caution": "The crystal's structure or ground state is in some doubt; see the notes after the results.", "values": {"plasma_frequency_eV": 5.98, "rms_fermi_velocity_1e5_m_per_s": 9.22, "resistivity_times_mean_free_path_1e-16_ohm_m2": 13.5, "lowest_plasma_frequency_eV": 5.38, "highest_plasma_frequency_eV": 6.38, "resistivity_times_mean_free_path_along_best_axis_1e-16_ohm_m2": 11.9, "resistivity_times_mean_free_path_along_worst_axis_1e-16_ohm_m2": 16.6, "spin_polarisation_of_current_percent": 36}, "structure": {"cell": {"a": 9.289, "b": 4.125, "c": 7.735, "beta": 112.06}, "sites": [["Mn", "2a", 0, 0, 0], ["Au", "4i", 0.2165, 0, 0.3637], ["Au", "4i", 0.2625, 0, 0.8805], ["Au", "4i", 0.4832, 0, 0.2626], ["Ga", "2c", 0, 0, 0.5]], "relaxed_in": "r²SCAN", "starting_structure": "a calculated one from the Alexandria database"}, "ground_state": {"method": "r²SCAN", "program": "dft", "energy_above_hull_meV_per_atom": 36, "magnetic_order": "ferromagnetic", "kind_of_order_is_decided_in_this_method": false}, "notes_on_the_results": {"notes": ["The plasma frequency is 6.38 eV along b, 6.12 at 4° from [10−1] and 5.38 at 16° from [101], with a root mean square of 5.98.", "The resistivity times λ is 11.9 × 10⁻¹⁶ Ω m² along b, 12.8 at 3° from [10−1] and 16.6 at 14° from [101], with a harmonic mean of 13.5.", "The mean plasma frequency is 4.94 eV for the majority spin and 3.37 eV for the minority spin, which add in squares. In these sums the two spins have 0.14 and 0.14 states per eV and atom, with root-mean-square velocities of 10.8 and 7.31 × 10⁵ m/s. With one relaxation time, the current's spin polarisation is 36%, in favour of the majority spin.", "The remaining notes are on the crystal's structure and ground state.", "The magnetic order is undecided, since the lowest states are too close to rank with confidence."]}, "run_times": {"this_property": ["r²SCAN single point with band energies, 7 runs (8 atoms, 810 k-points, spin-polarised): from 32 s to 46 s (both of those: bands at 367 k-points) on 16 vCPUs, summing to 4.5 min.", "BoltzTraP2, band interpolation and Boltzmann transport, 3 runs (8 atoms): from 27 s (11 bands, 418 irreducible k-points) to 34 s (11 bands, 1,101 irreducible k-points) on 4 vCPUs (AMD EPYC), summing to 90 s.", "Together these used 79 vCPU-minutes."]}}